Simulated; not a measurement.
{"formula": "Tl2SnF6", "space_group": "P-3m1", "property": "band gap under pressure", "method": {"name": "r²SCAN, from cells of slightly less and more volume with the shape and atoms relaxed, at 0 K", "program": "dft", "known_error": "In our tests of r²SCAN on nine mostly stiff crystals without moments, the gap's dE/d ln V was on average 1.0 eV from the measured one and its dE/dP 7 meV per GPa, though a soft crystal's error per GPa can be many times that."}, "notes": ["The slopes leave out spin–orbit coupling, which can change them.", "The remaining notes are on the crystal's structure and ground state.", "Without spin–orbit coupling, the gap in r²SCAN of a halide of Tl or Pb is typically about 10% too narrow.", "With spin–orbit coupling a gap in r²SCAN is usually too narrow, so it needn't be nearer the real one than the gap without."], "caution": "The crystal's structure or ground state is in some doubt; see the notes after the results.", "values": {"gap_slope_with_pressure_meV_per_GPa": -95.3, "gap_slope_with_log_volume_eV": 3.13, "least_direct_gap_slope_with_log_volume_eV": 2.81, "hydrostatic_bulk_modulus_GPa": 32.8}, "structure": {"cell": {"a": 6.042, "c": 4.798}, "sites": [["Tl", "2d", "1/3", "2/3", 0.3124], ["Sn", "1a", 0, 0, 0], ["F", "6i", 0.1574, 0.8426, 0.7715]], "relaxed_in": "r²SCAN", "starting_structure": "a calculated one from the Materials Project"}, "ground_state": {"method": "r²SCAN", "program": "dft", "energy_above_hull_meV_per_atom": 0, "band_gap_eV": 4.79, "band_gap_with_spin_orbit_eV": 4.64, "magnetic_order": "none"}, "notes_on_the_results": {"notes": ["With 2% less and more volume (steps of 0.02 in ln V), and the shape and atoms relaxed, the pressure changes by +0.69 and −0.62 GPa, which is a bulk modulus of 32.8 GPa. Each 1% of volume changes a by 0.27% and c by 0.47%.", "The r²SCAN gap changes by −64 meV when squeezed and by +61 meV when stretched, so dE/d ln V is 3.13 eV and dE/dP is −95.3 meV per GPa.", "The least direct gap changes by −57 meV when squeezed and by +55 meV when stretched, so its dE/d ln V is 2.81 eV and its dE/dP is −85.6 meV per GPa.", "The remaining notes are on the crystal's structure and ground state.", "Learned potentials relaxed some other structures of this formula and put them higher, and DFT didn't calculate them, so one may still be lower."]}, "run_times": {"this_property": ["r²SCAN relaxation in a fixed cell, 4 runs (9 atoms, 252 k-points): from 5 s (1 step) to 8 s (4 steps) on 16 vCPUs (AMD EPYC), summing to 26 s.", "r²SCAN relaxation in a fixed cell (9 atoms, 252 k-points, 1 step): 10 s on 4 vCPUs (AMD EPYC).", "r²SCAN single point with band energies, 3 runs (9 atoms, 80 k-points, bands at 54 k-points): 7 to 10 s each on 4 vCPUs (AMD EPYC), summing to 26 s.", "Together these used 9.3 vCPU-minutes."]}}